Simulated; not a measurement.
{"formula": "La3MgIn2", "space_group": "P-3m1", "property": "Bader charges", "method": {"name": "r²SCAN, with Bader's analysis of the density", "program": "our DFT code", "known_error": "In our tests on over 100 crystals, our DFT code's and VASP's mean charges of an element differed by 0.01 e in the median, and by about 0.3 e at most, in perchlorates, where our DFT code's match a calculation with all the electrons."}, "notes": ["Sites are numbered by element in the order of the structure's list, and are given only where an element's atoms differ by 0.05 e or more.", "A Bader charge is not an oxidation state: in a salt it's usually smaller, and in an alloy it also counts how the atoms share the space.", "Our own script averages the atoms' charges, and gives any maximum of the density on a bond between two like atoms of a non-metal or metalloid to those atoms.", "Electrons between the atoms, as in an electride, count as an atom's unless the density has a maximum there."], "structure": {"cell": {"a": 5.604, "c": 13.741}, "sites": [["La", "2c", 0, 0, 0.2469], ["La", "2d", "1/3", "2/3", 0.0786], ["La", "2d", "1/3", "2/3", 0.5806], ["Mg", "2d", "1/3", "2/3", 0.3302], ["In", "1a", 0, 0, 0], ["In", "1b", 0, 0, 0.5], ["In", "2d", "1/3", "2/3", 0.8234]], "relaxed_in": "r²SCAN", "starting_structure": "a calculated one from the Alexandria database"}, "values": {"mean_charges_e": {"La": 1.08, "Mg": -0.1, "In": -1.57}, "charges_of_unlike_sites_e": {"La1": 1.06, "La2": 1.16, "La3": 1.02, "In1": -1.3, "In2": -1.79, "In3": -1.59}, "mean_basin_volumes_Å3": {"La": 27.9, "Mg": 24.5, "In": 39.3}}, "ground_state": {"method": "r²SCAN", "program": "our DFT code", "energy_above_hull_meV_per_atom": 28, "magnetic_order": "none"}, "run_times": {"this_property": ["Our DFT code, r²SCAN single point with Bader charges (12 atoms, 243 k-points): 30 s on 4 vCPUs (AMD EPYC)."]}}